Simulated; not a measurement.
{"formula": "Ca2Cu3P4", "space_group": "Ibam", "property": "orbital make-up of the electronic states", "method": {"name": "r²SCAN, with Löwdin's projections of the states", "program": "our DFT code", "known_error": "In our tests on 61 crystals, our DFT code and VASP agreed within 0.05 eV on a centre and 1 point on a share nine times in ten, but another choice of orbitals often changes a share by 10 to 60% of itself, and typically moves a centre by 0.1 eV, or by 0.3 for an early metal's d and 0.7 for a metal's p."}, "notes": ["Our DFT code projects the states on free atoms' orbitals, made orthogonal by Löwdin's method, and our own script averages over energy, so counts and shares are approximate.", "A shell's centre is the mean energy of the middle 80% of its filled states, over all its element's atoms, and its marks are the means around their 10% and 90% points. Its count includes its share of the bonds, so a formally empty shell has one too.", "Energies are from the Fermi level, and states are counted down to −12 eV, or −17 for P 3p. A shell may have gaps between its marks, so its centre is a mean and needn't be a level. Weight in a distant band can pull a mark far out, and the centre too.", "Densities of states are of both spins, and are converged to about 5%, except beside narrow peaks and in dips. Those at the Fermi level are averaged over about 0.1 eV, so beside a steep edge they take in its tail.", "The rest of the states lies in shells that aren't named, such as most elements' outer s, or in no orbital, as between the atoms. Most metals' empty p shells aren't projected on, so their neighbours' counts and shares take in part of that weight.", "The empty d shell of Ca is projected on for the shares, and not for the counts.", "The d shell of Ca is wide enough to take in part of the neighbours' states, so its weight at the Fermi level can be too high."], "values": {"filled_shells": {"Cu 3d": {"electrons_per_atom": 9.7, "centre_eV": -3.79, "lower_mark_eV": -5.1, "upper_mark_eV": -2.3}, "P 3p": {"electrons_per_atom": 4.2, "centre_eV": -4.13, "lower_mark_eV": -7.3, "upper_mark_eV": -1.2}}, "states_at_the_fermi_level_per_eV_per_atom": 0.19, "mean_states_per_eV_per_atom_in_ranges_from_the_fermi_level": {"−1.5 to 0 eV": 0.28, "−0.3 to 0 eV": 0.19, "0 to 0.3 eV": 0.17, "0 to 1.5 eV": 0.25}, "shares_at_the_fermi_level_percent": {"P 3p": 63, "Cu 3d": 18, "Ca 3d": 9, "the rest": 10}, "states_at_the_fermi_level_per_eV_per_atom_of_its_element": {"Ca 3d": 0.083, "Cu 3d": 0.1, "P 3p": 0.27}}, "structure": {"cell": {"a": 5.621, "b": 11.235, "c": 9.511}, "sites": [["Ca", "8j", 0.239, 0.3784, 0], ["Cu", "4a", 0, 0, 0.25], ["Cu", "8g", 0, 0.2504, 0.25], ["P", "16k", 0.2505, 0.3754, 0.3821]], "relaxed_in": "r²SCAN", "starting_structure": "a calculated one from the Open Quantum Materials Database"}, "ground_state": {"method": "r²SCAN", "program": "our DFT code", "energy_above_hull_meV_per_atom": 0, "magnetic_order": "none"}, "notes_on_the_results": {"notes": ["Within 1.5 eV of the Fermi level the density of states, per eV and atom and averaged over about 0.1 eV, is highest (0.43) at +1.10 eV. Within 1.5 eV of the Fermi level it is lowest (0.13) at +0.60 eV."]}, "run_times": {"this_property": ["Our DFT code, r²SCAN single point with density of states, 2 runs (18 atoms, 8×8×8 k-mesh, 14×14×14 k-mesh for the density of states): 1.7 to 1.8 min each on 16 vCPUs (AMD EPYC).", "Of these, the runs added for the analysis of the shells (methods run: r²SCAN) used 27 vCPU-minutes.", "Of these, the runs added for the analysis of the Fermi level (methods run: r²SCAN) used 28 vCPU-minutes.", "A calculation may also rest on runs that weren't added for it."]}}